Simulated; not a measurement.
{"formula": "Sb4Se3S3", "space_group": "Pmc2_1", "property": "point defect", "of": {"defect": "S on Sb's site", "site": ["Sb", "2b", 0.5, 0.2098, 0.6225]}, "method": {"name": "r²SCAN+rVV10 supercell at one k-point, searched from several starting structures in PBEsol, corrected for its size, and set against HSE06's band edges", "program": "VASP 6.6.1, with our DFT code for the band edges and the permittivity, and pydefect 0.10.1 for the correction", "known_error": "This sort of defect wasn't checked systematically, but donors' levels deeper than 0.1 eV were 0.4 eV from measured ones on average, and anion vacancies' 0.6 eV; formation energies were 0.5 eV off for Schottky and Frenkel pairs, nearly all in halides, and a like calculation of neutral oxygen vacancies was 0.8 eV off."}, "notes": ["Charges from +1 to −1 were calculated, in a supercell of 60 atoms whose images lie 11.4 Å apart. There, at one mean-value k-point, away from Γ, VASP relaxed 13 defect structures with PBEsol, and then, with r²SCAN+rVV10, the best at each charge that the defect held. A relaxation stops, often at its first step in the second functional, once it is predicted to gain under 4 meV more in the first or 8 meV in the second, and that gain is counted. One that runs out of steps may have up to 50 meV left. The size correction (after Kumagai and Oba) uses a static permittivity of 12 to 130 by axis. Of three sites it is on the one that is lowest at a charge of +1, by 0.06 and 0.07 eV in PBEsol. Its other charges were started only there, and on another site its levels may differ. Of the four sites that Sb has, only three were calculated.", "Only the nearest neighbours are listed, so longer bonds may be left out.", "The remaining notes are on the crystal's structure and ground state.", "Without spin–orbit coupling, a narrow gap in r²SCAN+rVV10 of a compound of Sb, Te, Hg or Tl can be too wide as well as too narrow."], "structure": {"cell": {"a": 3.913, "b": 11.407, "c": 11.611}, "sites": [["Sb", "2a", 0, 0.0885, 0], ["Sb", "2a", 0, 0.2937, 0.3222], ["Sb", "2b", 0.5, 0.2098, 0.6225], ["Sb", "2b", 0.5, 0.4212, 0.9395], ["Se", "2a", 0, 0.049, 0.6869], ["Se", "2a", 0, 0.3815, 0.5285], ["Se", "2b", 0.5, 0.1233, 0.4152], ["S", "2a", 0, 0.3099, 0.8472], ["S", "2b", 0.5, 0.1968, 0.0932], ["S", "2b", 0.5, 0.4454, 0.2651]], "relaxed_in": "r²SCAN+rVV10", "starting_structure": "a calculated one from the Materials Project"}, "values": {"host_band_gap_eV": 1.49, "stable_charges": [1, -1], "further_charges_may_be_stable": true, "transition_levels": [{"charges": "+1/-1", "above_valence_band_eV": 0.7, "below_conduction_band_eV": 0.8}], "formation_energy_with_fermi_level_at_valence_band_top_eV": {"+1": 0.54, "0": 1.25, "-1": 1.94}, "formation_energy_with_fermi_level_in_mid_gap_eV": 1.19, "growth_for_these_energies": {"favours_the_defect": "most", "chemical_potentials_from_elements_at_0_K_eV": {"S": -0.06, "Sb": -0.71}, "in_equilibrium_with": ["the phases into which the crystal would decompose, in its place", "solid Sb₂S₃ from the Materials Project", "solid Sb₂Se₃ from the Materials Project", "solid SbSe₂ (structure by analogy)"]}, "opposite_growth": {"chemical_potentials_from_elements_at_0_K_eV": {"S": -0.53, "Sb": 0.0}, "in_equilibrium_with": ["the phases into which the crystal would decompose, in its place", "elemental Sb", "solid Sb₂S₃ from the Materials Project"], "adds_to_formation_energy_eV": 1.18}, "capture_of_a_carrier": {"charge_before": 1, "captures": "electron", "zero_phonon_line_eV": 0.78, "relaxation_energy_eV": 0.84, "mean_phonon_energy_meV": 10, "huang_rhys_factor": 81.2, "classical_barrier_to_nonradiative_capture_eV": 0.0, "emission_peak_if_radiative_eV": null, "emission_width_at_300_K_eV": null}}, "ground_state": {"method": "r²SCAN+rVV10", "program": "our DFT code", "energy_above_hull_meV_per_atom": 7, "magnetic_order": "none"}, "notes_on_the_results": {"notes": ["Aligned by the mean electrostatic potential, HSE06's valence-band top lies 0.21 eV below r²SCAN+rVV10's, and its conduction-band bottom 0.15 eV above r²SCAN+rVV10's, whose gap is 1.13 eV with the supercell's settings. These values leave out spin–orbit coupling, which narrows the ground state's gap by 0.05 eV. Unless it is said below, a deep level stays put while those edges move, so its depth changes by that edge's shift.", "The level (+1/−1) takes more than one electron at once, but there the charge 0 lies 0.01 eV higher, so near that a negative U isn't shown.", "At a charge of +1, it has 3 Se at 2.23 to 2.32 Å, where Sb had 5 Se at 2.60 to 2.98 Å (of which 2 Se are now 3.29 Å away), and lies 0.7 Å off the site. At a charge of −1, it has 2 Se at 2.21 to 2.25 Å, where Sb had 5 Se at 2.60 to 2.98 Å (of which 3 Se are now 3.21 to 3.52 Å away), and lies 0.8 Å off the site.", "These energies put the crystal 7 meV per atom above its competing phases of other formulas, which is within the functional's error, so it is taken as level with them, which narrows the chemical potentials' range or fixes them.", "At a charge of +1 the defect can capture an electron from the conduction-band bottom, which frees 0.78 eV. The atoms then move, by 8.7 amu^½ Å in mass-weighted distance, and give 0.84 eV to phonons, which is more than that, so it gives off no light. Of that relaxation, 0.11 eV is the correction for the cell's size, mostly for the ions' polarisation beyond it. The motion and its forces are only those within the cell. By the forces that set off that motion, the phonons' mean energy is 10 meV, and so the Huang–Rhys factor is 81. The two states' parabolas cross 0.00 eV up, which is the classical barrier to capture without light. Any error in HSE06's gap passes into these energies. This capture is at the level (+1/0), 0.71 eV above the valence-band top and 0.78 eV below the conduction-band bottom. That isn't among the levels above, since the state at a charge of 0 misses being stable by 0.01 eV where it comes nearest. In that state, with one unpaired electron and 56% of the atoms' spin on one S and one Se, it has 3 Se at 2.20 to 3.17 Å, where Sb had 5 Se at 2.60 to 2.98 Å (of which 2 Se are now 3.06 to 3.42 Å away), and lies 0.7 Å off the site. Stiff modes rule the phonons' mean energy, so the Huang–Rhys factor is a lower bound. In our tests in GaN, this method's emission peaks were 0.15 to 0.9 eV too low."]}, "run_times": {"this_property": ["Our DFT code, r²SCAN single point, 2 runs (20 atoms): 11 s (20 k-points) and 1.7 min (90 k-points) on 4 vCPUs.", "Our DFT code, r²SCAN single point with band energies, 3 runs (20 atoms): from 8 s (48 k-points, bands at 4 k-points) to 37 s (20 k-points, bands at 60 k-points) on 16 vCPUs, summing to 73 s.", "Our DFT code, r²SCAN single point with band energies (20 atoms, 20 k-points, bands at 13 k-points): 23 s on 4 vCPUs (AMD EPYC 9R45).", "Our DFT code, HSE06 single point with band energies (20 atoms, 32 k-points, bands at 2 k-points): 2.9 min on 32 vCPUs (AMD EPYC).", "Our DFT code, r²SCAN DFPT Γ-point phonons, permittivity and Born charges with their ground state (20 atoms, 40 k-points, 160-point k-mesh for the density and further k-points of its own for the field's response): 13 s on one H100 GPU.", "Our DFT code, r²SCAN DFPT Γ-point phonons with their ground state (20 atoms, 162 k-points): 4.8 min on 16 vCPUs (AMD EPYC).", "pydefect, finite-size charge corrections, 16 runs: 2 to 4 s each on 4 vCPUs, summing to 44 s.", "Its runs, timed or not, include those on the perfect crystal, and any on an element, but not those behind its hull of competing phases."]}}